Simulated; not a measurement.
{"formula": "Zn4SeS3", "space_group": "P-43m", "property": "a dopant's or impurity's charge states, levels and formation energy", "of": {"defect": "K on Zn's site"}, "series": ["Guests on Zn's site in Zn4SeS3 (P-43m)", "K on Zn's site in different crystals"], "results": {"r²SCAN": {"method": {"name": "r²SCAN supercell at one k-point, searched from several starting structures in PBEsol, corrected for its size, and set against HSE06's band edges, with the energies of the states that are stable or nearly so from a larger supercell of 96 atoms", "program": "VASP 6.6.1 for the supercells and the alignment of the band edges, and our DFT code for the host's permittivities, gap in HSE06 and competing phases, with our own scripts for the search, the relaxations and the size correction", "known_error": "As it's run here, 23 levels of single acceptors were 0.20 eV from measured ones on average, or 48% of their mean depth, and mostly too deep. It gave no value for 1 more, which may be the harder ones. The tests of the method as it's run here weren't blind: the calculation, and our rules for which values count, were refined after results on those cases had been seen, though nothing was fitted to them. With earlier builds and no larger supercell, a blind test missed our pass mark on 15 acceptors, whose depths were 0.20 eV from measured ones on average (75% of the mean depth), and mostly too large. Localised holes have come out as much as 0.8 eV too deep, which for Zn in Ga₂O₃ was 108% of the measured depth. Formation energies were checked only for 8 interstitial 3d metals in Si, and were 0.43 eV (16%) from measured ones on average, and mostly too low.", "formation_energies": "They are VASP's, all raised by 0.03 eV, which is our DFT code's difference from it on single points at a charge of −1, each with its own elements. That is because VASP's PAW files here are lighter."}, "values": {"host_band_gap_in_HSE06_eV": 3.03, "stable_charges": [0, -1], "further_charges_may_be_stable": true, "transition_levels": [{"charges": "0/-1", "rests_on": "the carrier's orbital in the distorted cell without it, which avoids self-interaction", "above_valence_band_eV": 0.79, "below_conduction_band_eV": 2.25, "kind": "hole localised at the defect"}], "formation_energy_with_fermi_level_at_valence_band_top_eV": {"+1": 2.79, "0": 2.74, "-1": 3.53}, "formation_energy_with_fermi_level_in_mid_gap_eV": 2.01, "growth_for_these_energies": {"favours_the_defect": "most", "chemical_potentials_from_elements_at_0_K_eV": {"K": -2.18, "Zn": -1.56}, "in_equilibrium_with": ["the phases into which the crystal would decompose, in its place", "solid ZnSe from the Materials Project", "solid K₂Se₃ from the Materials Project", "solid K₂Zn₃Se₄ from the Materials Project"]}, "unpaired_electrons": {"0": 1, "-1": 0}, "capture_of_a_carrier": {"charge_before": 0, "captures": "electron", "zero_phonon_line_eV": 2.25, "relaxation_energy_eV": 0.41, "mean_phonon_energy_meV": 22, "huang_rhys_factor": 18.8, "classical_barrier_to_nonradiative_capture_eV": 2.04, "emission_peak_if_radiative_eV": 1.83, "emission_width_at_300_K_eV": 0.35}}, "bader_charges": {"method": "Bader's partition of r²SCAN's density in our DFT code, on VASP's structures and spins, in units of e. They are usually much smaller than formal charges.", "by_the_cell's_charge": {"−1": {"guest": 0.76, "atom_that_it_replaces": 0.93, "nearest_neighbours": [{"element": "Se", "count": 1, "mean_charge": -0.92, "in_the_perfect_crystal": -0.84}, {"element": "S", "count": 3, "mean_charge": -1.05, "in_the_perfect_crystal": -0.97}]}}}, "second_code": {"method": "Our DFT code repeated the stable states in r²SCAN as single points on VASP's structures and spins, with its own PAW files and its own energies of the elements. It then searched each for a lower electronic state, with the spin free and the atoms held. The structures, the band edges, any change in a larger supercell and any hydrogen-like estimate are taken from the first calculation, so those aren't checked. For a localised carrier only the closed shell at its structure was repeated, since its energy is taken from that.", "levels_above_valence_band": {"(0/−1)": {"VASP_eV": 0.79, "dft_eV": 0.78, "difference_as_percent_of_the_gap": -0.4}}, "formation_energy_from_the_elements_in_mid_gap": {"VASP_eV": 1.37, "dft_eV": 1.4, "difference_as_percent": 2.0}, "search_by_charge": {"−1": "It found no state more than 0.05 eV lower."}}}, "HSE06": {"method": {"name": "HSE06 supercell at one k-point, with the atoms relaxed from where r²SCAN left them after a search in PBEsol, and corrected for its size, with r²SCAN's changes of energy in a larger supercell of 96 atoms", "program": "Our DFT code, after the semilocal runs in VASP 6.6.1, with our own scripts for the search, the relaxations and the size correction", "known_error": "As it's run here, 22 levels of single acceptors were 0.12 eV from measured ones on average, or 29% of their mean depth. It gave no value for 2 more, which may be the harder ones. The tests of the method as it's run here weren't blind: the calculation, and our rules for which values count, were refined after results on those cases had been seen, though nothing was fitted to them. It usually binds a localised hole less deeply than the study in r²SCAN does."}, "values": {"host_band_gap_eV": 3.03, "stable_charges": [1, 0, -1], "further_charges_may_be_stable": true, "transition_levels": [{"charges": "+1/0", "above_valence_band_eV": 0.4, "below_conduction_band_eV": 2.64}, {"charges": "0/-1", "above_valence_band_eV": 0.48, "below_conduction_band_eV": 2.56}], "capture_of_a_carrier": {"charge_before": 0, "captures": "electron", "zero_phonon_line_eV": 2.56, "relaxation_energy_eV": 0.38, "mean_phonon_energy_meV": 24, "huang_rhys_factor": null, "classical_barrier_to_nonradiative_capture_eV": 3.09, "emission_peak_if_radiative_eV": 2.18, "emission_width_at_300_K_eV": 0.34}}}, "DD-RSH-CAM": {"method": {"name": "DD-RSH-CAM supercell at one k-point, with the atoms relaxed from where r²SCAN left them after a search in PBEsol, and corrected for its size, with r²SCAN's changes of energy in a larger supercell of 96 atoms", "program": "Our DFT code, after the semilocal runs in VASP 6.6.1, with our own scripts for the search, the relaxations and the size correction", "known_error": "As it's run here, 20 levels of single acceptors were 0.53 eV from measured ones on average, or 122% of their mean depth, and mostly too deep. We count that as a miss. It gave no value for 4 more, which may be the harder ones. The tests of the method as it's run here weren't blind: the calculation, and our rules for which values count, were refined after results on those cases had been seen, though nothing was fitted to them. Localised holes have come out over 1 eV too deep, which for Li in MgO is over 150% of the measured depth."}, "values": {"host_band_gap_eV": 3.71, "stable_charges": [1, 0, -1], "further_charges_may_be_stable": true, "transition_levels": [{"charges": "+1/0", "above_valence_band_eV": 0.79, "below_conduction_band_eV": 2.92}, {"charges": "0/-1", "above_valence_band_eV": 0.85, "below_conduction_band_eV": 2.86}], "capture_of_a_carrier": {"charge_before": 0, "captures": "electron", "zero_phonon_line_eV": 2.86, "relaxation_energy_eV": 0.42, "mean_phonon_energy_meV": 24, "huang_rhys_factor": null, "classical_barrier_to_nonradiative_capture_eV": 3.53, "emission_peak_if_radiative_eV": 2.44, "emission_width_at_300_K_eV": 0.36}}}}, "agreement": "The functionals r²SCAN, HSE06 and DD-RSH-CAM agree that this defect can turn negative (an acceptor level), but not on whether it can also turn positive (a donor level): in r²SCAN it is stable at a charge of 0 and −1; in HSE06 and DD-RSH-CAM at +1, 0 and −1. A level counts here however deep it is, and needn't dope the crystal. Further charges may be stable in each. Of the levels that can be compared, (0/−1) differs most: r²SCAN, HSE06 and DD-RSH-CAM put it 26%, 16% and 23% of the way up their gaps, and differ by 10% of the gap. These results aren't independent: the hybrids start from r²SCAN's structures and spins, or from each other's, and try no other charge, and r²SCAN takes HSE06's band edges.", "formation_energy_from_the_elements_in_mid_gap": {"about": "The guest comes from its element at 0 K, and any atom that it replaces returns to its own, so no compound limits their chemical potentials. The Fermi level is in the middle of HSE06's gap, and each method has its own lowest charge there. The elements have r²SCAN's structures and magnetic orders in each method, but for weak moments and moves worth under 0.05 eV, and any change that r²SCAN found in a larger supercell is added in each. Unless it's noted otherwise, the r²SCAN and rev-vdW-DF2 values are VASP's, shifted by our DFT code's difference from it on single points in r²SCAN. The HSE06 value comes from the same code and supercells as its levels, with no dispersion forces. The rev-vdW-DF2 value comes from single points in VASP on r²SCAN's structures and spins, at each charge within 0.5 eV of the lowest in r²SCAN. HSE06's and rev-vdW-DF2's formation energies haven't been checked against measurements.", "r²SCAN": {"program": "VASP, shifted towards our DFT code", "charge": -1, "energy_eV": 1.4}, "HSE06": {"program": "our DFT code", "charge": -1, "energy_eV": 1.75, "by_charge_with_fermi_level_at_valence_band_top_eV": {"+1": 2.4, "0": 2.79, "−1": 3.27}}, "rev-vdW-DF2": {"program": "VASP, shifted towards our DFT code", "charge": -1, "energy_eV": 1.39}, "agreement": {"on_the_sign": "they agree", "spread_eV": 0.36, "spread_as_percent_of_the_mean_size": 24}}, "explaining_quantities": {"about": "These are for the first supercell, and the charges that came out stable, except those whose energy is only an estimate. Each functional relaxes from the last one's structure, and stops once it's predicted to gain under 8 meV more (16 in r²SCAN, after its first step), so distances may be a few hundredths of an Å off its own minimum, or still the last one's. One k-point can split bonds that should be equal, by as much as 6% for a soft centre in a narrow gap, and so a splitting of that size doesn't show a real distortion. A guest's move off its site may be false too. Orbitals are Kohn–Sham ones at the supercell's one k-point, which misses the band edges, and count from that functional's own valence-band top with no correction for the cell's charge, so they aren't transition levels. The nearest atoms needn't all be bonded.", "host_band_edges_on_r²SCAN's_structure_with_the_mean_potentials_aligned": {"r²SCAN": {"valence_band_top_eV": 0.0, "conduction_band_bottom_eV": 2.4}, "HSE06": {"valence_band_top_eV": -0.42, "conduction_band_bottom_eV": 2.62}}, "host_static_permittivity_in_r²SCAN_principal_values": [8.8, 8.8, 8.8], "r²SCAN": {"moments_and_shares": "within VASP's atomic spheres", "nearest_atoms_of_the_replaced_atom_Å": {"S": [2.34, 2.34, 2.34], "Se": [2.42]}, "by_charge": {"0": {"nearest_atoms_Å": {"S": [2.8, 2.82, 2.82], "Se": [2.84]}, "guest_off_its_site_Å": 0.33, "largest_move_of_a_host_atom_Å": 0.73, "percent_of_the_trapped_carrier_on_the_guest": 7}, "-1": {"no_atom_moved_in_this_functional": true, "nearest_atoms_Å": {"S": [2.78, 2.79, 2.79], "Se": [2.9]}, "guest_off_its_site_Å": 0.32, "largest_move_of_a_host_atom_Å": 0.58, "the_cell's_moment_μB": 0, "highest_filled_orbital": {"eV": 0.06, "percent_on_the_guest": 3}, "lowest_empty_orbital": {"eV": 3.8, "percent_on_the_guest": 1}}}}, "HSE06": {"moments_and_shares": "Hirshfeld's and Voronoi's, in our DFT code", "nearest_atoms_of_the_replaced_atom_Å": {"S": [2.34, 2.34, 2.34], "Se": [2.42]}, "by_charge": {"+1": {"nearest_atoms_Å": {"S": [2.74, 2.81, 2.82, 3.14, 3.15], "Zn": [2.98, 3.06, 3.14], "Se": [3.34]}, "guest_off_its_site_Å": 1.63, "largest_move_of_a_host_atom_Å": 1.12, "the_cell's_moment_μB": 0, "highest_filled_orbital": {"eV": -0.14, "percent_on_the_guest": 2}, "lowest_empty_orbital": {"eV": 3.05, "percent_on_the_guest": 1}}, "0": {"nearest_atoms_Å": {"S": [2.78, 2.8, 2.81], "Se": [2.87]}, "guest_off_its_site_Å": 0.34, "largest_move_of_a_host_atom_Å": 0.77, "the_cell's_moment_μB": 1, "moment_on_the_guest_μB": 0.05, "highest_filled_orbital": {"eV": -0.12, "percent_on_the_guest": 3}, "lowest_empty_orbital": {"eV": 0.71, "percent_on_the_guest": 5}}, "-1": {"nearest_atoms_Å": {"S": [2.76, 2.76, 2.77], "Se": [2.9]}, "guest_off_its_site_Å": 0.34, "largest_move_of_a_host_atom_Å": 0.56, "the_cell's_moment_μB": 0, "highest_filled_orbital": {"eV": 0.02, "percent_on_the_guest": 3}, "lowest_empty_orbital": {"eV": 4.49, "percent_on_the_guest": 1}}}}, "DD-RSH-CAM": {"moments_and_shares": "Hirshfeld's and Voronoi's, in our DFT code", "nearest_atoms_of_the_replaced_atom_Å": {"S": [2.34, 2.34, 2.34], "Se": [2.42]}, "by_charge": {"+1": {"nearest_atoms_Å": {"S": [2.74, 2.82, 2.83, 3.12, 3.13], "Zn": [2.96, 3.04, 3.13], "Se": [3.33]}, "guest_off_its_site_Å": 1.67, "largest_move_of_a_host_atom_Å": 1.1, "the_cell's_moment_μB": 0, "highest_filled_orbital": {"eV": -0.05, "percent_on_the_guest": 2}, "lowest_empty_orbital": {"eV": 3.63, "percent_on_the_guest": 1}}, "0": {"nearest_atoms_Å": {"S": [2.78, 2.8, 2.81], "Se": [2.83]}, "guest_off_its_site_Å": 0.4, "largest_move_of_a_host_atom_Å": 0.79, "the_cell's_moment_μB": 1, "moment_on_the_guest_μB": 0.05, "highest_filled_orbital": {"eV": -0.08, "percent_on_the_guest": 3}, "lowest_empty_orbital": {"eV": 1.34, "percent_on_the_guest": 6}}, "-1": {"nearest_atoms_Å": {"S": [2.74, 2.74, 2.74], "Se": [2.86]}, "guest_off_its_site_Å": 0.33, "largest_move_of_a_host_atom_Å": 0.55, "the_cell's_moment_μB": 0, "highest_filled_orbital": {"eV": 0.08, "percent_on_the_guest": 3}, "lowest_empty_orbital": {"eV": 5.13, "percent_on_the_guest": 1}}}}}, "structure": {"host": {"relaxed_in": "r²SCAN", "relaxed_by": "our DFT code", "cell": {"a": 5.459}, "sites": [["Zn", "4e", 0.2564, 0.2564, 0.2564], ["Se", "1a", 0, 0, 0], ["S", "3c", 0, 0.5, 0.5]], "starting_structure": "an ordered model of a disordered alloy, made by putting other elements into a structure from the Materials Project or the Crystallography Open Database and relaxing it with the learned potential PET-OMat"}, "defect_in_r²SCAN": {"supercell_vectors_Å": [[-5.459, -5.459, 5.459], [-5.459, 5.459, 5.459], [-5.459, 0.0, -10.918]], "the_16_nearest_atoms_from_the_guest_by_charge_Å": {"0": [["S", 1.69, -1.39, 1.74], ["S", 1.63, 1.8, -1.42], ["S", -1.44, 1.77, 1.66], ["Se", -1.7, -1.55, -1.66], ["Zn", 0.21, -2.67, -2.74], ["Zn", -2.78, -2.67, 0.25], ["Zn", 2.87, -2.6, 0.22], ["Zn", 2.84, 0.3, -2.63], ["Zn", 0.17, -2.6, 2.91], ["Zn", -2.67, 0.3, 2.87], ["Zn", -2.79, 0.35, -2.76], ["Zn", 0.15, 2.99, -2.66], ["Zn", -2.7, 2.98, 0.21], ["Zn", 2.81, 0.24, 2.87], ["Zn", 2.81, 2.96, 0.15], ["Zn", 0.11, 2.96, 2.85]], "-1": [["S", 1.42, -1.88, 1.46], ["S", 1.36, 1.52, -1.9], ["S", -1.91, 1.5, 1.38], ["Se", -1.71, -1.61, -1.7], ["Zn", 2.5, -0.16, 2.53], ["Zn", 2.49, 2.62, -0.24], ["Zn", -0.28, 2.62, 2.52], ["Zn", 2.48, -0.1, -3.03], ["Zn", 2.5, -3.02, -0.18], ["Zn", -0.21, -3.03, 2.53], ["Zn", -3.08, -0.11, 2.48], ["Zn", -0.22, 2.63, -3.08], ["Zn", -3.1, 2.62, -0.19], ["S", 3.8, 1.23, 1.16], ["S", 1.12, 1.24, 3.84], ["Zn", -0.24, -2.94, -3.0]]}}}, "notes": {"on all the methods": ["Charges from +3 to −1 were calculated, in a supercell of 48 atoms whose images lie 9.5 Å apart. There, at one mean-value k-point, away from Γ, VASP relaxed 46 defect structures with PBEsol, and then, with r²SCAN, the best at each charge that the defect held. A relaxation stops, often at its first step in the second functional, once it is predicted to gain under 4 meV more in the first or 8 meV in the second (16 after its first step), and that gain is counted. One that runs out of steps may have up to 50 meV left. The size correction (after Kumagai and Oba) uses a static permittivity of 8.8. Of the structures in PBEsol, 16 began from random distortions, at charges of +1 and −1, and one of these came to no usable end. Where PBEsol left other forms near the best there, the lowest few were relaxed in r²SCAN too. Last, five in PBEsol began from the best structure of a nearby charge. That stage found no clearly lower state that is counted. Since the first supercell's size can decide between close structures, one more of them, at a charge of −1, was relaxed in r²SCAN in a larger one too. No clearly lower state came of that.", "At a charge of +1 at least one starting structure didn't settle, or moved atoms too far out for this cell, and is left out.", "Only the nearest neighbours are listed, so longer bonds may be left out.", "Every value leaves out spin–orbit coupling, which in r²SCAN narrows the host's gap by 0.05 eV (2%).", "The host was relaxed with its symmetry kept. On a coarser k-mesh that both codes took, VASP's gap with the supercell's PAW files differs from our DFT code's in HSE06 by −0.020 eV (−0.7%), and in DD-RSH-CAM by −0.018 eV (−0.5%).", "DD-RSH-CAM's share of exact exchange comes from the electronic permittivity in r²SCAN, and wasn't made self-consistent. Fitted to the screening in the random-phase approximation on r²SCAN's bands, its inverse range is 1.28 Å⁻¹.", "The search can still miss a lower structure. In 91 settled defects of a random sample, twelve further random starting structures at each charge that they held lowered the least energy at some Fermi level by over 0.1 eV in 11, in r²SCAN's first supercell. The median of those falls was 0.4 eV (17% of the gap), and the largest 1.9 eV. Counting unstable charges too, 27 of 424 states fell by over 0.1 eV. This record's values include no such further random structures.", "To scale any error here, 0.1 eV is 3.3% of this crystal's gap in HSE06. The tests and other runs of ours that the methods' notes cite mostly used earlier builds of the programs."], "on r²SCAN": ["Aligned by the mean electrostatic potential, HSE06's valence-band top lies 0.42 eV below r²SCAN's, and its conduction-band bottom 0.22 eV above r²SCAN's, whose gap is 2.40 eV with the supercell's settings. Unless it is said below, a deep level stays put while those edges move, so its depth changes by that edge's shift.", "With r²SCAN, VASP also relaxed the states that are stable or nearly so in a larger supercell, of 96 atoms whose images lie 13.4 Å apart, and corrected them likewise. That changed their energies by −0.10 eV at +1, +0.03 eV at 0 with the hole trapped and +0.01 eV at −1. The results include those changes, while the structures and the relaxation that follows a capture are the first cell's. Any other charge takes the change of the nearest one that was repeated without a trapped carrier. Counting from the valence-band top, the first cell alone gave (0/−1) at 0.81 eV.", "At the level (0/−1) the hole is localised on a single Se (one with 1 K and 3 Zn neighbours). Its energy is taken from the orbital that it empties, in the distorted cell with that orbital filled, since r²SCAN would spread it out, and moves with the valence-band top from r²SCAN to HSE06. It isn't known whether the defect can turn positive, since no starting structure put a second hole into the first one's distortion.", "At a charge of −1, it has 3 S at 2.79 Å and 1 Se at 2.90 Å, where Zn had 3 S at 2.34 Å and 1 Se at 2.42 Å, and lies 0.3 Å off the site. At a charge of 0 the defect has the localised hole. 62% of its orbital is on one Se, with 7% on one K nearby. The Se's 3 bonds to Zn, of 2.37 Å, lengthen by 0.09 Å, and its bond to K, of 2.90 Å, shortens by 0.06 Å. The Se moves 0.36 Å relative to those neighbours.", "At a charge of +1 it or the atoms near it can rearrange, but the best such structure that was found misses being stable by 0.05 eV where it comes nearest: it has 5 S at 2.76 to 3.15 Å, 3 Zn at 2.97 to 3.11 Å and 1 Se at 3.35 Å, where Zn had 3 S at 2.34 Å and 1 Se at 2.42 Å, and lies 1.6 Å off the site, and one S atom has moved 1.1 Å off its site, and one S and one Se have formed a bond of 2.26 Å.", "These energies put the crystal 8 meV per atom above its competing phases of other formulas, which is within the functional's error, so it is taken as level with them, which narrows the chemical potentials' range or fixes them.", "At a charge of 0 the defect can capture an electron from the conduction-band bottom, which frees 2.25 eV. The atoms then move, by 7.2 amu^½ Å in mass-weighted distance, and give 0.41 eV to phonons, so the emission peaks at 1.83 eV. Of that relaxation, 0.09 eV is the correction for the cell's size, mostly for the ions' polarisation beyond it. The motion and its forces are only those within the cell. By the forces that set off that motion, the phonons' mean energy is 22 meV, and so the Huang–Rhys factor is 19. That makes the band 0.22 eV wide at half its height in the cold, and 0.35 eV at 300 K. The two states' parabolas cross 2.0 eV up, which is the classical barrier to capture without light. Any error in HSE06's gap passes into these energies. Stiff modes rule the phonons' mean energy, so the Huang–Rhys factor is a lower bound. In our tests of an earlier version of this method in GaN, emission peaks were 0.15 to 0.9 eV too low, or 4 to 26% of its gap.", "The supercell's shape and volume were held, and the strain around this K reaches its images, so the formation energies may be too high or too low.", "HSE06 often makes so wide a gap too narrow, by a few tenths of an eV or, in the widest, by over 2 eV, so levels may lie further from one edge or both than is given, and one just inside the true gap may be missed. The edges' error also passes into the formation energies of charged states, and of those with a shallow or localised carrier.", "The chemical potentials rest on energies at 0 K in r²SCAN, by our DFT code, of the elements, the host and any competing phases, each relaxed within its symmetry and searched for lower magnetic states in small cells. Those phases were picked from lists of known and predicted crystals by earlier calculations and learned potentials' estimates, so one may have been missed. Unmeasured cells that seem to be only the host with a little of the guest weren't counted.", "The potentials depend on a compound of which our lists have no measured structure. If it isn't really so stable, the defect would usually cost less."], "on HSE06": ["Our DFT code then relaxed the perfect cell and six of the defect's structures in HSE06, on the same lattice. The perfect cell's atoms hardly moved. The valence-band top and the gap of 3.03 eV are HSE06's by our DFT code for the crystal's own cell, whose atoms were relaxed likewise, but on a k-mesh and with its symmetry kept. That hardly changed the gap.", "At each structure's end our DFT code searched for a lower electronic state, with the net spin free. The atoms were held in that search, so it can miss a state that is lower only once they have moved. For the states that count it found none more than 0.03 eV lower.", "With r²SCAN, VASP also relaxed the states that are stable or nearly so in a larger supercell, of 96 atoms whose images lie 13.4 Å apart, and corrected them likewise. That changed their energies by −0.10 eV at +1, +0.03 eV at 0 and +0.01 eV at −1. HSE06 wasn't run in that cell, and its energies at those charges are given the same changes. Any other charge takes the change of the nearest one that was repeated without a trapped carrier. Where its own hole is spread and not trapped, that state takes the change of the one without it.", "As the Fermi level rises through the gap, the defect's charge goes from +1 to 0, then −1. (+1/0) lies 0.40 eV above the valence-band top and 2.64 eV below the conduction-band bottom. (0/−1) lies 0.48 eV above the valence-band top and 2.56 eV below the conduction-band bottom.", "Counting from the valence-band top, the study from r²SCAN's energies, in the same gap, has (0/−1) at 0.79 eV. That study's energy at a charge of 0 isn't plain r²SCAN's, whose self-interaction tends to spread a carrier. The trapped hole's energy is taken from its orbital, as calculated in the same structure without that carrier.", "At a charge of −1, it has 3 S at 2.76 Å and 1 Se at 2.90 Å, where Zn had 3 S at 2.34 Å and 1 Se at 2.42 Å, and lies 0.3 Å off the site. At a charge of 0, with one unpaired electron and 61% of the atoms' spin on one Se, it has 3 S at 2.80 Å and 1 Se at 2.87 Å, where Zn had 3 S at 2.34 Å and 1 Se at 2.42 Å, and lies 0.3 Å off the site, and one Se atom has moved 0.8 Å away from the defect's site. At a charge of +1, it has 5 S at 2.74 to 3.15 Å, 3 Zn at 2.98 to 3.14 Å and 1 Se at 3.34 Å, where Zn had 3 S at 2.34 Å and 1 Se at 2.42 Å, and lies 1.6 Å off the site, and one S atom has moved 1.1 Å off its site, and one S and one Se have formed a bond of 2.23 Å.", "The defect's own relaxation in HSE06 gained 0.03 eV at +3, 0.05 eV at +2, 0.01 eV at +1, 0.01 eV at 0 and 0.01 eV at −1. With self-interaction taken out, the study in r²SCAN traps a hole 0.79 eV from the valence-band top, at a charge of 0. Methods can differ by half an eV or more on such a carrier, even on one structure.", "At a charge of 0 the defect can capture an electron from the conduction-band bottom, which frees 2.56 eV. The atoms then move, by 7.7 amu^½ Å in mass-weighted distance, and give 0.38 eV to phonons, so the emission peaks at 2.18 eV. Of that relaxation, 0.05 eV is the correction for the cell's size, mostly for the ions' polarisation beyond it. The motion and its forces are only those within the cell. By the forces that set off that motion, the phonons' mean energy is 24 meV. That makes the band 0.23 eV wide at half its height in the cold, and 0.34 eV at 300 K. The two states' parabolas cross 3.1 eV up, which is the classical barrier to capture without light. Any error in HSE06's gap passes into these energies. Stiff modes rule the phonons' mean energy, and far softer ones the atoms' motion, so that Huang–Rhys factor can't be trusted. This hybrid's light, as it's calculated here, wasn't checked against measurement.", "No starting structure put a second hole into the first one's distortion, so a state with two may lie lower than any here, which would deepen its level or add one.", "The charge 0 is stable by only 0.04 eV, which is within this method's error, so it may not be stable at all. HSE06 often makes so wide a gap too narrow, by a few tenths of an eV or, in the widest, by over 2 eV, so levels may lie further from one edge or both than is given, and one just inside the true gap may be missed.", "The search can miss holes that are trapped on separate anions, and the hybrid was given a further start for them only where its notes say so, on one choice of atoms. So a state with several holes may lie lower than any here, by some tenths of an eV or more, which would move or add levels on the valence band's side.", "This K has no valence electron left to give once the defect's charge is −1, so at +1 the further holes are on the host's atoms."], "on DD-RSH-CAM": ["Our DFT code then relaxed the perfect cell and six of the defect's structures in DD-RSH-CAM, on the same lattice. The perfect cell's atoms hardly moved. The valence-band top and the gap of 3.71 eV are DD-RSH-CAM's by our DFT code for the crystal's own cell, whose atoms were relaxed likewise, but on a k-mesh and with its symmetry kept. That widened the gap by 0.01 eV. DD-RSH-CAM's share of exact exchange falls from 100% at short range to 18% at long range, which is the inverse of the crystal's electronic permittivity, and is half way between at 0.4 Å.", "At each structure's end our DFT code searched for a lower electronic state, with the net spin free. The atoms were held in that search, so it can miss a state that is lower only once they have moved. At a charge of +3 that search, which begins afresh, ended 0.07 eV higher, so it says little of the state that counts.", "With r²SCAN, VASP also relaxed the states that are stable or nearly so in a larger supercell, of 96 atoms whose images lie 13.4 Å apart, and corrected them likewise. That changed their energies by −0.10 eV at +1, +0.03 eV at 0 and +0.01 eV at −1. DD-RSH-CAM wasn't run in that cell, and its energies at those charges are given the same changes. Any other charge takes the change of the nearest one that was repeated without a trapped carrier. Where its own hole is spread and not trapped, that state takes the change of the one without it.", "As the Fermi level rises through the gap, the defect's charge goes from +1 to 0, then −1. (+1/0) lies 0.79 eV above the valence-band top and 2.92 eV below the conduction-band bottom. (0/−1) lies 0.85 eV above the valence-band top and 2.86 eV below the conduction-band bottom.", "Counting from the valence-band top, the study from r²SCAN's energies, in HSE06's gap of 3.0 eV, has (0/−1) at 0.79 eV. That puts (0/−1) 2.25 eV below HSE06's conduction-band bottom. That study's energy at a charge of 0 isn't plain r²SCAN's, whose self-interaction tends to spread a carrier. The trapped hole's energy is taken from its orbital, as calculated in the same structure without that carrier.", "At a charge of −1, it has 3 S at 2.74 Å and 1 Se at 2.86 Å, where Zn had 3 S at 2.34 Å and 1 Se at 2.42 Å, and lies 0.3 Å off the site. At a charge of 0, with one unpaired electron and 65% of the atoms' spin on one Se, it has 3 S at 2.80 Å and 1 Se at 2.83 Å, where Zn had 3 S at 2.34 Å and 1 Se at 2.42 Å, and lies 0.4 Å off the site, and one Se atom has moved 0.8 Å away from the defect's site. At a charge of +1, it has 5 S at 2.74 to 3.13 Å, 3 Zn at 2.96 to 3.13 Å and 1 Se at 3.33 Å, where Zn had 3 S at 2.34 Å and 1 Se at 2.42 Å, and lies 1.7 Å off the site, and one S atom has moved 1.1 Å off its site, and one S and one Se have formed a bond of 2.22 Å.", "The defect's own relaxation in DD-RSH-CAM gained 0.09 eV at +3, 0.11 eV at +2, 0.04 eV at +1, 0.02 eV at 0 and 0.01 eV at −1. With self-interaction taken out, the study in r²SCAN traps a hole 0.79 eV from the valence-band top, at a charge of 0. Methods can differ by half an eV or more on such a carrier, even on one structure.", "At a charge of 0 the defect can capture an electron from the conduction-band bottom, which frees 2.86 eV. The atoms then move, by 8.3 amu^½ Å in mass-weighted distance, and give 0.42 eV to phonons, so the emission peaks at 2.44 eV. Of that relaxation, 0.05 eV is the correction for the cell's size, mostly for the ions' polarisation beyond it. The motion and its forces are only those within the cell. By the forces that set off that motion, the phonons' mean energy is 24 meV. That makes the band 0.24 eV wide at half its height in the cold, and 0.36 eV at 300 K. The two states' parabolas cross 3.5 eV up, which is the classical barrier to capture without light. Any error in DD-RSH-CAM's gap passes into these energies. Stiff modes rule the phonons' mean energy, and far softer ones the atoms' motion, so that Huang–Rhys factor can't be trusted. This hybrid's light, as it's calculated here, wasn't checked against measurement.", "No starting structure put a second hole into the first one's distortion, so a state with two may lie lower than any here, which would deepen its level or add one.", "The charge 0 is stable by only 0.03 eV, which is within this method's error, so it may not be stable at all.", "The search can miss holes that are trapped on separate anions, and the hybrid was given a further start for them only where its notes say so, on one choice of atoms. So a state with several holes may lie lower than any here, by some tenths of an eV or more, which would move or add levels on the valence band's side.", "This K has no valence electron left to give once the defect's charge is −1, so at +1 the further holes are on the host's atoms."]}, "run_times": ["HSE06 single point, with a search for lower states, in our DFT code, 2 runs (48 atoms): 43 to 111 s each on 8 vCPUs (AMD EPYC).", "HSE06 relaxation, with a search for lower states, in our DFT code, 7 runs (48 atoms): 55 to 751 s each on 8 vCPUs (AMD EPYC, Intel Xeon).", "HSE06 band edges of the host in our DFT code (8 atoms): 5 s on 16 vCPUs (AMD EPYC).", "HSE06 relaxation of the host's own cell in our DFT code (8 atoms): 12 s on 8 vCPUs (AMD EPYC).", "HSE06 band edges of the host in our DFT code (8 atoms): 9 s on 8 vCPUs (AMD EPYC).", "DD-RSH-CAM single point, with a search for lower states, in our DFT code, 2 runs (48 atoms): 66 to 128 s each on 8 vCPUs (AMD EPYC, Intel Xeon).", "DD-RSH-CAM relaxation, with a search for lower states, in our DFT code, 7 runs (48 atoms): 63 to 1,795 s each on 8 vCPUs (AMD EPYC, Intel Xeon).", "DD-RSH-CAM band edges of the host in our DFT code (8 atoms): 8 s on 16 vCPUs (AMD EPYC).", "DD-RSH-CAM relaxation of the host's own cell in our DFT code (8 atoms): 11 s on 8 vCPUs (AMD EPYC).", "DD-RSH-CAM band edges of the host in our DFT code (8 atoms): 12 s on 8 vCPUs (AMD EPYC).", "HSE06 single point of a reference in our DFT code, 2 runs (1 to 2 atoms): 9 to 15 s each on 8 vCPUs (AMD EPYC).", "r²SCAN single point, with a search for lower states, in our DFT code, 3 runs (48 atoms): 24 to 29 s each on 8 vCPUs (AMD EPYC).", "r²SCAN single point of a reference in our DFT code, 2 runs (1 to 2 atoms): 3 to 4 s each on 8 vCPUs (AMD EPYC)."]}